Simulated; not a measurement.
{"formula": "Sc2Rh3Al9", "space_group": "C2/c", "property": "electric field gradients and quadrupole couplings", "method": {"name": "r²SCAN", "program": "dft", "known_error": "In our tests on 74 crystals, 83 quadrupole couplings of various elements lay typically 10% from the measured ones, and within 25% four times in five, though small ones can be far off."}, "notes": ["The gradients are for atoms at rest. Vzz is the tensor's principal value of largest size. A coupling is the size of eQVzz/h, for the isotope's tabulated quadrupole moment Q (Stone, IAEA, INDC(NDS)-0833, 2021). A site's number counts its element's sites in the structure's order."], "caution": "Some of these results are doubtful; see the notes after them.", "structure": {"cell": {"a": 12.89, "b": 7.413, "c": 10.194, "beta": 114.72}, "sites": [["Sc", "8f", 0.1691, 0.0832, 0.2497], ["Rh", "4c", 0.25, 0.25, 0], ["Rh", "8f", 0.0862, 0.2412, 0.5002], ["Al", "4e", 0, 0.3652, 0.25], ["Al", "8f", 0.0581, 0.081, 0.9236], ["Al", "8f", 0.1033, 0.4146, 0.0581], ["Al", "8f", 0.1067, 0.3126, 0.7479], ["Al", "8f", 0.2259, 0.4153, 0.4259]], "relaxed_in": "r²SCAN", "starting_structure": "a calculated one from the Alexandria database"}, "values": {"sites": {"Sc": {"Vzz_1e21_V_per_m2": -0.49, "asymmetry": 0.88, "isotope": "45Sc", "quadrupole_coupling_size_MHz": 2.63, "highest_NQR_line_MHz": 0.517}, "Rh1": {"Vzz_1e21_V_per_m2": -2.28, "asymmetry": 0.83}, "Rh2": {"Vzz_1e21_V_per_m2": null}, "Al1": {"Vzz_1e21_V_per_m2": -2.19, "asymmetry": 0.59, "Vzz_axis": "at 22° to its shortest bond (to Rh)", "isotope": "27Al", "quadrupole_coupling_size_MHz": 7.76, "highest_NQR_line_MHz": 2.2}, "Al2": {"Vzz_1e21_V_per_m2": 1.94, "asymmetry": 0.03, "Vzz_axis": "at 73° to its shortest bond (to Rh)", "isotope": "27Al", "quadrupole_coupling_size_MHz": 6.88, "highest_NQR_line_MHz": 2.06}, "Al3": {"Vzz_1e21_V_per_m2": 3.49, "asymmetry": 0.03, "Vzz_axis": "at 77° to its shortest bond (to Rh)", "isotope": "27Al", "quadrupole_coupling_size_MHz": 12.4, "highest_NQR_line_MHz": 3.71}, "Al4": {"Vzz_1e21_V_per_m2": -2.07, "asymmetry": 0.54, "Vzz_axis": "at 21° to its shortest bond (to Rh)", "isotope": "27Al", "quadrupole_coupling_size_MHz": 7.32, "highest_NQR_line_MHz": 2.09}, "Al5": {"Vzz_1e21_V_per_m2": 1.9, "asymmetry": 0.11, "Vzz_axis": "at 72° to its shortest bond (to Rh)", "isotope": "27Al", "quadrupole_coupling_size_MHz": 6.75, "highest_NQR_line_MHz": 2.02}}}, "ground_state": {"method": "r²SCAN", "program": "dft", "energy_above_hull_meV_per_atom": 0, "magnetic_order": "none"}, "notes_on_the_results": {"notes": ["In 10²¹ V/m², Vzz comes out as +0.97 (asymmetry 0.77) at Rh2. That isn't given as a value, since it changes much with the k-points.", "By Löwdin's projections, Al1's p orbital along the axis of Vzz holds 0.78 electrons, and the two across it 0.72 each on average; Al3's p orbital along the axis of Vzz holds 0.61 electrons, and the two across it 0.79 each on average; Al4's p orbital along the axis of Vzz holds 0.79 electrons, and the two across it 0.73 each on average. These counts move charge from anions to cations, so they compare only between sites with like neighbours, and to about 0.03 electron. In our tests an imbalance of under 0.2 electron followed the gradient poorly.", "At Sc and Rh1, a coarser mesh of k-points may change the gradient by up to a quarter, or by 0.04 × 10²¹ V/m² where it is small.", "Where the asymmetry is near 1, Vzz's sign and axis say little."]}, "run_times": {"this_property": ["r²SCAN single point with electric field gradients, 2 runs (28 atoms): 13 s (144 k-points) and 24 s (240 k-points) on 16 vCPUs (AMD EPYC).", "r²SCAN single point (28 atoms, 192 k-points): 31 s on 16 vCPUs (AMD EPYC).", "Together these used 18 vCPU-minutes."]}}